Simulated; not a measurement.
{"formula": "K", "space_group": "Im-3m", "property": "sound speeds, the Debye temperature, and rough estimates of the thermal conductivity", "method": {"name": "Christoffel's equation for sound, starting from the crystal as relaxed in optB88-vdW", "program": "VASP 6.6.1", "run_in": "optB88-vdW", "by_quantity": ["Debye temperature, longitudinal speed of sound, transverse speed of sound: optB88-vdW, from the elastic constants"], "in_general": "The elastic constants, from strained cells in the ground state's own method, give the speeds and the Debye temperature. Cahill's model gives the conductivity of a glass, and Slack's formula a rough one for the crystal, with no scattering calculated and the anharmonicity guessed from Poisson's ratio. In our test on 51 measured crystals, with r²SCAN's elastic constants, Slack's was typically off by a factor of 2.6, either way. The ground state's own program gives the stresses. Our own scripts fit the elastic constants to them, and apply the published formulas."}, "values": {"longitudinal_sound_speed_of_a_polycrystal_in_km/s": 2.46, "shear_sound_speed_of_a_polycrystal_in_km/s": 1.18, "Debye_mean_of_the_sound_speeds_in_km/s": 1.24, "highest_sound_speed_in_any_direction_in_km/s": 2.87, "lowest_sound_speed_in_any_direction_in_km/s": 0.62, "acoustic_impedance_of_a_polycrystal_in_MRayl": 2.3, "Debye_temperature_from_the_elastic_constants_in_K": 90, "least_lattice_thermal_conductivity_at_300_K_by_Cahill's_model_in_W/(m_K)": 0.16, "lattice_thermal_conductivity_at_300_K_by_Slack's_formula_in_W/(m_K)": null}, "structure": {"cell": {"a": 5.162}, "sites": [["K", "2a", 0, 0, 0]], "relaxed_in": "optB88-vdW", "starting_structure": "a measured one from the Crystallography Open Database"}, "notes_on_the_results": {"notes": ["Sound, from the elastic constants by VASP's optB88-vdW: in a polycrystal 2.46 km/s lengthwise and 1.18 in shear, from a bulk modulus of 4.0 GPa, a shear modulus of 1.3 GPa and a density of 0.94 g/cm³. Its acoustic impedance is 2.3 MRayl.", "The three waves' speeds in km/s are 2.17, 1.74 and 1.74 along a. Over all directions they range from 0.62 to 2.87.", "Debye temperature: 90 K, from a mean speed of 1.24 km/s, which is over the single crystal's directions and weights the slowest waves most.", "Cahill's model gives 0.16 W/(m K) at 300 K for the conductivity that its lattice would have as a glass, which is roughly the least that it could have.", "In optB88-vdW it is a metal, whose electrons carry and scatter heat, so Slack's estimate is left out."]}, "run_times": {"this_calculation": ["The learned potential PET-OMat, finite-difference Hessian to precondition DFT's relaxation, 2 runs (1 atom): 1 s each on 4 vCPUs (AMD EPYC).", "VASP, optB88-vdW relaxation in a fixed cell for the elastic constants, 2 runs (1 atom, 18×18×18 k-mesh, 1 step): 53 to 79 s each on 16 vCPUs (AMD EPYC).", "Together these used 35 vCPU-minutes."]}}